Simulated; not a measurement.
{"formula": "EuHg3", "space_group": "P6_3/mmc", "property": "orbital make-up of the electronic states", "method": {"name": "r²SCAN, with Löwdin's projections of the states", "program": "our DFT code", "known_error": "In our tests on 61 crystals, our DFT code and VASP agreed within 0.05 eV on a centre and 1 point on a share nine times in ten, but another choice of orbitals often changes a share by 10 to 60% of itself, and typically moves a centre by 0.1 eV, or by 0.3 for an early metal's d and 0.7 for a metal's p."}, "notes": ["Our DFT code projects the states on free atoms' orbitals, made orthogonal by Löwdin's method, and our own script averages over energy, so counts and shares are approximate.", "A shell's centre is the mean energy of the middle 80% of its filled states, over all its element's atoms, and its marks are the means around their 10% and 90% points. Its count includes its share of the bonds, so a formally empty shell has one too.", "Energies are from the Fermi level, and states are counted down to −12 eV, or −17 for Eu 5d and Hg 5d. A shell may have gaps between its marks, so its centre is a mean and needn't be a level. Weight in a distant band can pull a mark far out, and the centre too.", "Densities of states are of both spins, and are converged to about 5%, except beside narrow peaks and in dips. Those at the Fermi level are averaged over about 0.1 eV, so beside a steep edge they take in its tail.", "The d shell of Eu is wide enough to take in part of the neighbours' states, so its weight in the filled states and at the Fermi level can be too high.", "These states are calculated without spin–orbit coupling, which would split Eu 4f and Hg 5d.", "The remaining notes are on the crystal's structure and ground state.", "r²SCAN puts Eu's filled 4f levels too high, which narrows the gap of a compound of divalent Eu or closes it, and its volume can be 5% too small.", "r²SCAN can choose the wrong magnetic order in a metal."], "caution": "Some of these results are doubtful; see the notes after them.", "values": {"filled_shells": {"Eu 5d": {"electrons_per_atom": 2.2, "centre_eV": -2.89, "lower_mark_eV": -7.5, "upper_mark_eV": -0.3}, "Eu 4f": {"electrons_per_atom": 6.9, "centre_eV": -0.51, "lower_mark_eV": -0.6, "upper_mark_eV": -0.4}, "Hg 5d": {"electrons_per_atom": 9.9, "centre_eV": -7.63, "lower_mark_eV": -8.3, "upper_mark_eV": -7.0}}, "states_at_the_fermi_level_per_eV_per_atom": 0.57, "mean_states_per_eV_per_atom_in_ranges_from_the_fermi_level": {"−1.5 to 0 eV": 1.48, "−0.3 to 0 eV": 0.61, "0 to 0.3 eV": 0.62, "0 to 1.5 eV": 0.54}, "shares_at_the_fermi_level_percent": {"Eu 5d": 42, "Eu 4f": 12, "Hg 5d": 2, "the rest": 44}, "states_at_the_fermi_level_per_eV_per_atom_of_its_element": {"Eu 5d": 0.96, "Eu 4f": 0.28, "Hg 5d": 0.013}}, "structure": {"cell": {"a": 6.841, "c": 5.122}, "sites": [["Eu", "2c", "1/3", "2/3", 0.25], ["Hg", "6h", 0.8407, 0.6814, 0.25]], "relaxed_in": "r²SCAN", "starting_structure": "a calculated one from the Materials Project"}, "ground_state": {"method": "r²SCAN", "program": "our DFT code", "energy_above_hull_meV_per_atom": 0, "magnetic_order": "antiferromagnetic"}, "notes_on_the_results": {"notes": ["Within 1.5 eV of the Fermi level the density of states, per eV and atom and averaged over about 0.1 eV, is highest (7.86) at −0.50 eV. It stays above half of that from −0.62 to −0.43 eV. Within 1.5 eV of the Fermi level it is lowest (0.14) at the lower end of that range.", "The rest of the states lies in shells that aren't named, such as most elements' outer s, or in no orbital, as between the atoms. At the Fermi level it is so large that the named shells are a poor description. Most metals' empty p shells aren't projected on, so their neighbours' counts and shares take in part of that weight."]}, "run_times": {"this_property": ["Our DFT code, r²SCAN single point with density of states (8 atoms, 252 k-points, 1,573-point k-mesh for the density of states, spin-polarised): 65 s on 16 vCPUs (AMD EPYC)."]}}